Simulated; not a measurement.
{"material": "amorphous B₂Sr₂O₅ on 4H-SiC", "family": "amorphous insulators on GaN and silicon carbide", "design": {"channel": "4H-SiC", "host": "Sr", "guest": "B", "share": 0.5, "nitrogen": 0}, "what": "one cell of amorphous B₂Sr₂O₅", "formula": "Sr26B26O65", "method": "Quenched from the melt with the learned potential PET-MAD, which also gave the vibrations, and relaxed with its cell in r²SCAN (our DFT code). The gap with vibrations is from one snapshot, so its difference from the gap at rest is noisy. A gap is at Γ. It passes over one filled level for every 20 anions, and up to as many empty ones that are spread over fewer than ten atoms. The optical permittivity is from r²SCAN in VASP.", "check_against_measurements": {"summary": "Barriers for holes were compared with 18 photoemission values from three groups, mostly of simple oxides on GaN. A change of insulator within one group's values was 0.63 eV off, against 1.03 eV for predicting no change, but among the metal oxides alone it was hardly better than predicting no change. Barriers for electrons failed the same check (1.6 eV off, no better than no change), and oxynitrides, the interface's own dipole and the other properties are unchecked.", "properties": {"barrier for holes": {"bar": "missed, with an error in a change of 0.63 eV, where 0.5 was allowed and predicting no change gives 1.03", "least_change_taken_as_resolved": "0.65 eV"}}, "failed": {"barrier for electrons": "an error in a change of 1.63 eV, against a bar of 0.50 and 1.60 for predicting no change"}}, "known_limit": "Against 12 measured cases on GaN and SiC, ten of this method's conduction edges were within about 0.8 eV, as often high as low. MgO's was about 3 eV too low, and that of an oxide of Al and Ti 1.5 eV too high. So a change in the barrier for electrons between insulators was no better than predicting none.", "caveats": ["By our own rule, a cell is partly crystallised if its cations' strongest Bragg peak is over half a perfect crystal's. Glassy ones have 0.15 to 0.4 of it, and some lie between.", "The hybrid's gaps of these glasses can miss those of real films by about 2 eV either way. Silica's is 9.9 eV against a measured 8.9 (Afanas'ev and Stesmans, 2000), and MgO's barriers on GaN are 2.3 eV for holes and 0.1 for electrons, against a measured 1.2 and 2.8 (Supardan and colleagues, 2019)."], "quench_ps": 14.4, "partly_crystallised": false, "density_g_cm3": 3.369, "optical_permittivity_zz": 2.547, "gap_ev": {"r2scan": 3.993, "hse06": 4.94, "dielectric_dependent_pbe0": 6.934, "dielectric_dependent_pbe0_with_vibrations": 6.607}, "cations": {"B": {"anions_around": 2.885, "median_bond_angstrom": 1.363}, "Sr": {"anions_around": 6.769, "median_bond_angstrom": 2.572}}, "largest_force_left_ev_angstrom": 0.056, "structure_from_learned_potential": {"lattice_angstrom": [[12.14, 0.0, 0.0], [0.0, 12.14, 0.0], [0.0, 0.0, 12.14]], "sites_fractional": [["O", 0.6364, 0.0175, 0.278], ["O", 0.9115, 0.0088, 0.3181], ["O", 0.9814, 0.6417, 0.4863], ["O", 0.0183, 0.6749, 0.0117], ["O", 0.5721, 0.2151, 0.9901], ["O", 0.3351, 0.6863, 0.8383], ["O", 0.6888, 0.6434, 0.0742], ["Sr", 0.7837, 0.1685, 0.2792], ["Sr", 0.7739, 0.8593, 0.2954], ["Sr", 0.8745, 0.9643, 0.6091], ["O", 0.9724, 0.7034, 0.7506], ["O", 0.2423, 0.1621, 0.7126], ["O", 0.8186, 0.3628, 0.2718], ["O", 0.2496, 0.0774, 0.176], ["B", 0.6279, 0.4946, 0.4951], ["O", 0.2726, 0.0912, 0.9707], ["Sr", 0.8061, 0.6676, 0.6275], ["B", 0.2572, 0.0886, 0.0729], ["Sr", 0.4189, 0.7195, 0.3371], ["Sr", 0.7023, 0.3225, 0.6396], ["O", 0.8872, 0.4378, 0.1013], ["Sr", 0.5439, 0.7774, 0.0203], ["Sr", 0.3791, 0.3875, 0.4286], ["B", 0.8976, 0.3319, 0.7895], ["Sr", 0.6278, 0.4334, 0.2526], ["Sr", 0.115, 0.0196, 0.847], ["B", 0.9365, 0.2102, 0.4876], ["O", 0.6105, 0.2398, 0.1841], ["O", 0.0134, 0.8904, 0.723], ["B", 0.3021, 0.2317, 0.7776], ["B", 0.3181, 0.6002, 0.769], ["B", 0.8802, 0.1386, 0.7708], ["Sr", 0.2326, 0.064, 0.5197], ["O", 0.9671, 0.8348, 0.9027], ["Sr", 0.7601, 0.3082, 0.9942], ["Sr", 0.9466, 0.5489, 0.8676], ["B", 0.6741, 0.8812, 0.7753], ["O", 0.631, 0.4539, 0.0569], ["O", 0.6158, 0.7503, 0.3403], ["O", 0.2482, 0.432, 0.5875], ["Sr", 0.8671, 0.6349, 0.1673], ["O", 0.6715, 0.913, 0.1142], ["B", 0.2702, 0.429, 0.1324], ["O", 0.8216, 0.2409, 0.7846], ["O", 0.9807, 0.4736, 0.2691], ["B", 0.3145, 0.8637, 0.1243], ["O", 0.8665, 0.803, 0.4815], ["O", 0.2227, 0.8412, 0.0799], ["O", 0.4121, 0.6566, 0.1285], ["Sr", 0.4671, 0.0579, 0.9007], ["B", 0.3249, 0.8111, 0.8327], ["B", 0.241, 0.8631, 0.4017], ["B", 0.9934, 0.0491, 0.3825], ["O", 0.1001, 0.0526, 0.3545], ["O", 0.829, 0.2381, 0.4958], ["O", 0.7453, 0.5986, 0.3313], ["O", 0.2217, 0.7926, 0.3137], ["Sr", 0.1518, 0.234, 0.2915], ["O", 0.1971, 0.5095, 0.1629], ["O", 0.5468, 0.0662, 0.1085], ["B", 0.6212, 0.9952, 0.1695], ["B", 0.2358, 0.4339, 0.843], ["O", 0.0223, 0.2814, 0.4735], ["O", 0.5861, 0.5919, 0.4476], ["O", 0.321, 0.2019, 0.4015], ["O", 0.8377, 0.1397, 0.082], ["B", 0.6421, 0.5591, 0.0203], ["B", 0.5773, 0.1808, 0.0965], ["Sr", 0.4245, 0.0632, 0.2946], ["O", 0.9622, 0.7455, 0.3172], ["O", 0.6347, 0.9126, 0.8662], ["O", 0.2772, 0.5862, 0.4685], ["O", 0.5746, 0.3971, 0.4776], ["Sr", 0.8184, 0.9699, 0.9781], ["O", 0.1671, 0.8747, 0.4863], ["B", 0.2694, 0.5388, 0.5696], ["O", 0.9867, 0.1447, 0.7374], ["Sr", 0.1012, 0.3053, 0.6603], ["O", 0.9146, 0.8226, 0.0893], ["O", 0.714, 0.8464, 0.6861], ["Sr", 0.4817, 0.3844, 0.9234], ["O", 0.6484, 0.4187, 0.8096], ["O", 0.0079, 0.0529, 0.0286], ["O", 0.3309, 0.4932, 0.811], ["Sr", 0.2267, 0.6442, 0.0149], ["O", 0.3709, 0.469, 0.0843], ["Sr", 0.8904, 0.446, 0.4474], ["O", 0.5953, 0.5791, 0.9122], ["O", 0.9637, 0.0948, 0.4873], ["B", 0.6546, 0.6512, 0.371], ["O", 0.8205, 0.0465, 0.7859], ["B", 0.8978, 0.4189, 0.2133], ["O", 0.1522, 0.4875, 0.8915], ["O", 0.9178, 0.3943, 0.6996], ["O", 0.2333, 0.3214, 0.8263], ["O", 0.7235, 0.4994, 0.5538], ["O", 0.2357, 0.8501, 0.7814], ["O", 0.0068, 0.2064, 0.1557], ["B", 0.6707, 0.5261, 0.8347], ["B", 0.9684, 0.7745, 0.0039], ["Sr", 0.1338, 0.7523, 0.6256], ["B", 0.9537, 0.1328, 0.0884], ["O", 0.2866, 0.6152, 0.6616], ["B", 0.9837, 0.8068, 0.7906], ["O", 0.3393, 0.9222, 0.4067], ["O", 0.4083, 0.2272, 0.8054], ["Sr", 0.0694, 0.9119, 0.208], ["O", 0.9379, 0.3505, 0.8915], ["O", 0.4041, 0.8622, 0.8898], ["Sr", 0.1243, 0.6115, 0.3297], ["Sr", 0.0682, 0.3597, 0.0437], ["B", 0.4111, 0.5504, 0.1615], ["O", 0.4377, 0.5144, 0.2642], ["O", 0.2483, 0.3214, 0.1346], ["B", 0.9376, 0.7314, 0.428], ["O", 0.4093, 0.886, 0.1607], ["O", 0.76, 0.5833, 0.8035]]}, "structure_after_r2scan": {"lattice_angstrom": [[11.886, -0.085, -0.147], [-0.085, 12.38, -0.285], [-0.147, -0.285, 12.066]], "sites_fractional": [["O", 0.6371, 0.0115, 0.2716], ["O", 0.9213, 0.0112, 0.288], ["O", 0.9785, 0.6467, 0.4828], ["O", 0.0123, 0.6723, 0.0088], ["O", 0.5686, 0.223, 0.0082], ["O", 0.3423, 0.6901, 0.8404], ["O", 0.6938, 0.6504, 0.0739], ["Sr", 0.779, 0.1675, 0.2769], ["Sr", 0.7844, 0.8629, 0.2724], ["Sr", 0.8774, 0.9674, 0.604], ["O", 0.9757, 0.693, 0.7522], ["O", 0.2369, 0.1587, 0.7244], ["O", 0.8163, 0.3563, 0.2436], ["O", 0.2368, 0.0687, 0.1822], ["B", 0.6298, 0.5104, 0.499], ["O", 0.2708, 0.0954, 0.9802], ["Sr", 0.8004, 0.6802, 0.624], ["B", 0.2456, 0.083, 0.0796], ["Sr", 0.4465, 0.7433, 0.3123], ["Sr", 0.6946, 0.3352, 0.638], ["O", 0.9017, 0.4404, 0.0898], ["Sr", 0.5472, 0.7714, 0.996], ["Sr", 0.3654, 0.3858, 0.4219], ["B", 0.8918, 0.3215, 0.7885], ["Sr", 0.6189, 0.4261, 0.2579], ["Sr", 0.1125, 0.0159, 0.8411], ["B", 0.9091, 0.2214, 0.4783], ["O", 0.5833, 0.2307, 0.2101], ["O", 0.0026, 0.8778, 0.7216], ["B", 0.3055, 0.2301, 0.7844], ["B", 0.3199, 0.5995, 0.7746], ["B", 0.868, 0.1327, 0.7664], ["Sr", 0.254, 0.0576, 0.5316], ["O", 0.9674, 0.8297, 0.9041], ["Sr", 0.7657, 0.3089, 0.9997], ["Sr", 0.9385, 0.5402, 0.8603], ["B", 0.6734, 0.8921, 0.7618], ["O", 0.6367, 0.4611, 0.0648], ["O", 0.6464, 0.7419, 0.328], ["O", 0.2447, 0.4159, 0.6064], ["Sr", 0.8717, 0.6283, 0.1662], ["O", 0.6679, 0.9129, 0.1004], ["B", 0.2753, 0.4428, 0.1635], ["O", 0.8118, 0.2336, 0.7813], ["O", 0.9827, 0.4679, 0.2695], ["B", 0.32, 0.8618, 0.1162], ["O", 0.8715, 0.8096, 0.475], ["O", 0.2224, 0.8387, 0.0772], ["O", 0.4175, 0.6548, 0.1084], ["Sr", 0.4701, 0.059, 0.9032], ["B", 0.322, 0.811, 0.8336], ["B", 0.2623, 0.8573, 0.4077], ["B", 0.9779, 0.0529, 0.3791], ["O", 0.0896, 0.0509, 0.395], ["O", 0.8059, 0.2655, 0.483], ["O", 0.7518, 0.5767, 0.3331], ["O", 0.2382, 0.7831, 0.3195], ["Sr", 0.1448, 0.2238, 0.3096], ["O", 0.1909, 0.5153, 0.1483], ["O", 0.545, 0.0647, 0.1037], ["B", 0.6183, 0.9921, 0.1609], ["B", 0.2398, 0.4355, 0.8393], ["O", 0.0082, 0.2767, 0.4744], ["O", 0.6028, 0.6127, 0.4582], ["O", 0.3231, 0.1928, 0.4146], ["O", 0.8426, 0.1427, 0.0808], ["B", 0.6441, 0.5621, 0.0262], ["B", 0.5667, 0.1806, 0.1093], ["Sr", 0.4298, 0.0717, 0.296], ["O", 0.9697, 0.7447, 0.3146], ["O", 0.6323, 0.9134, 0.8556], ["O", 0.248, 0.5577, 0.4796], ["O", 0.5647, 0.4207, 0.4745], ["Sr", 0.8231, 0.9693, 0.9757], ["O", 0.1929, 0.8685, 0.4956], ["B", 0.2548, 0.5198, 0.5825], ["O", 0.9735, 0.1334, 0.7235], ["Sr", 0.0935, 0.2959, 0.665], ["O", 0.9203, 0.8247, 0.0929], ["O", 0.7088, 0.8585, 0.6689], ["Sr", 0.4844, 0.3857, 0.9284], ["O", 0.6617, 0.4199, 0.8214], ["O", 0.011, 0.0631, 0.0104], ["O", 0.3373, 0.4982, 0.8198], ["Sr", 0.2218, 0.6428, 0.0067], ["O", 0.3721, 0.4629, 0.0957], ["Sr", 0.8876, 0.4525, 0.4419], ["O", 0.5905, 0.575, 0.9173], ["O", 0.9062, 0.1059, 0.4587], ["B", 0.6717, 0.6466, 0.3702], ["O", 0.809, 0.0424, 0.7856], ["B", 0.9025, 0.4156, 0.2015], ["O", 0.1481, 0.4866, 0.8757], ["O", 0.9062, 0.3845, 0.7013], ["O", 0.2442, 0.3234, 0.836], ["O", 0.7271, 0.5051, 0.5604], ["O", 0.2287, 0.841, 0.7811], ["O", 0.0234, 0.2134, 0.1445], ["B", 0.6701, 0.5299, 0.8382], ["B", 0.9681, 0.7727, 0.0046], ["Sr", 0.1317, 0.7424, 0.619], ["B", 0.9613, 0.139, 0.0795], ["O", 0.2779, 0.6047, 0.6692], ["B", 0.9824, 0.7971, 0.7912], ["O", 0.3582, 0.9232, 0.4042], ["O", 0.4155, 0.2233, 0.8066], ["Sr", 0.0832, 0.8989, 0.2286], ["O", 0.9445, 0.3386, 0.8879], ["O", 0.3996, 0.8705, 0.8918], ["Sr", 0.13, 0.6066, 0.3278], ["Sr", 0.082, 0.3608, 0.0378], ["B", 0.4183, 0.5583, 0.1567], ["O", 0.4476, 0.5433, 0.2641], ["O", 0.2678, 0.3579, 0.2275], ["B", 0.9399, 0.7343, 0.4246], ["O", 0.417, 0.8849, 0.1555], ["O", 0.7484, 0.5959, 0.7989]]}, "run_times": ["r²SCAN and HSE06 on the channel's crystal in our DFT code (8 atoms): 8 s on 16 vCPUs (Intel Xeon).", "melt, quench and vibrations of the glass with PET-MAD, 6 runs (117 atoms): 2,378 to 2,568 s each on 4 vCPUs (AMD EPYC).", "r²SCAN relaxation of the glass in our DFT code, 6 runs (117 atoms): 240 to 799 s each on 16 vCPUs (AMD EPYC, Intel Xeon).", "levels of the glass in our DFT code, once with HSE06 and twice with dielectric-dependent PBE0, 6 runs (117 atoms): 255 to 711 s each on 16 vCPUs (AMD EPYC, Intel Xeon).", "melt and quench of the insulator on the channel with PET-MAD, 10 runs (288 atoms): 840 to 2,467 s each on 16 vCPUs (AMD EPYC, Intel Xeon).", "r²SCAN relaxation of the stack in our DFT code, 10 runs (384 atoms): 297 to 663 s each on 16 vCPUs (AMD EPYC, Intel Xeon)."]}